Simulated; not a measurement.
{"formula": "LaIrPd", "space_group": "Imma", "property": "plasma frequency and Fermi velocity", "method": {"name": "r²SCAN", "program": "The DFT code and BoltzTraP2 26.3.1", "known_error": "In our tests on 28 metals, its plasma frequencies missed the measured ones by 13% in the median and were mostly too high, most of all in the magnets Fe and FeSn, at 1.7 and 2.6 times the measured."}, "notes": ["BoltzTraP2 interpolated the bands from 1963 irreducible k-points. The sums over the Fermi surface are at 300 K, without spin–orbit coupling. The plasma frequency is Drude's, unscreened. All electrons are taken to have one mean free path λ, which isn't calculated. Correlations that make electrons heavier are left out."], "values": {"plasma_frequency_eV": 3.41, "rms_fermi_velocity_1e5_m_per_s": 3.8, "resistivity_times_mean_free_path_1e-16_ohm_m2": 16.7, "lowest_plasma_frequency_eV": 3.14, "highest_plasma_frequency_eV": 3.65, "resistivity_times_mean_free_path_along_best_axis_1e-16_ohm_m2": 15.0, "resistivity_times_mean_free_path_along_worst_axis_1e-16_ohm_m2": 19.5}, "structure": {"cell": {"a": 5.427, "b": 5.477, "c": 7.803}, "sites": [["La", "4e", 0, 0.25, 0.6281], ["Ir", "4a", 0, 0, 0], ["Pd", "4c", 0.25, 0.25, 0.25]], "relaxed_in": "r²SCAN", "starting_structure": "a calculated one from the Alexandria database"}, "ground_state": {"method": "r²SCAN", "program": "dft", "energy_above_hull_meV_per_atom": 64, "magnetic_order": "none"}, "notes_on_the_results": {"notes": ["The plasma frequency is 3.65 eV along b, 3.44 along a and 3.14 along c, with a root mean square of 3.41. On their own k-mesh, these sums have 0.60 states per eV and atom at the Fermi level.", "The resistivity times λ is 15.0 × 10⁻¹⁶ Ω m² along b, 16.2 along a and 19.5 along c, with a harmonic mean of 16.7."]}, "run_times": {"this_property": ["r²SCAN single point with band energies (6 atoms, 384 k-points, bands at 102 k-points): 15 s on 4 vCPUs (AMD EPYC).", "r²SCAN single point with band energies, 7 runs (6 atoms, 384 k-points): from 8 s (bands at 280 k-points) to 18 s (bands at 981 k-points) on 16 vCPUs (AMD EPYC), summing to 87 s.", "BoltzTraP2, band interpolation and Boltzmann transport, 4 runs (6 atoms, 6 bands): from 4 s (102 irreducible k-points) to 20 s (1,963 irreducible k-points) on 4 vCPUs (AMD EPYC), summing to 34 s.", "Together these used 26 vCPU-minutes."]}}